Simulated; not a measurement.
{"material": "amorphous Al₅₄Y₂₄Si₂₂ oxide", "nominal_atomic_percent": {"Al": 20.69, "O": 61.69, "Si": 8.43, "Y": 9.2}, "how_its_cells_were_made": "The learned potential PET-MAD-S 1.6 cooled 6 melts of about 100 atoms (starting temperature 4000 to 4400 K) at 88 to 96 K/ps, with its pressure corrected to DFT's, to 45% of their starting temperature, and then to 300 K in a few ps. VASP, in r²SCAN+rVV10 without spin, then relaxed each glass's atoms and volume at 0 K. Springs kept the hot anions from pairing. So fast a quench leaves more disorder than a real glass has, and the composition may really crystallise or unmix.", "cell": "Number 6 of 6. One cell's values scatter about the glass's.", "atoms_in_the_cell": {"Al": 21, "O": 63, "Si": 9, "Y": 9}, "structure": {"method": "A learned potential's quench, last relaxed in r²SCAN+rVV10 by our DFT code.", "cubic_cell_side_angstrom": 10.9, "positions_angstrom": {"Al": [[7.11, 6.96, 7.84], [2.61, 1.83, 6.12], [2.86, 5.27, 0.95], [8.07, 8.8, 9.7], [9.73, 8.49, 7.48], [6.23, 1.5, 2.38], [5.1, 10.35, 3.79], [7.04, 9.72, 7.46], [2.14, 2.71, 8.88], [0.12, 4.59, 10.42], [2.15, 8.57, 7.58], [1.68, 7.07, 5.16], [5.27, 2.37, 9.79], [9.45, 0.97, 2.61], [7.95, 0.91, 10.77], [7.57, 1.07, 5.19], [10.29, 1.9, 9.22], [9.75, 7.33, 4.02], [0.34, 0.9, 0.47], [6.44, 6.12, 1.93], [3.41, 4.67, 5.7]], "O": [[1.25, 4.48, 0.94], [3.75, 9.03, 0.52], [7.86, 1.2, 1.69], [1.69, 9.94, 3.37], [5.36, 10.79, 2.03], [4.76, 0.56, 9.65], [2.81, 8.13, 6.03], [3.51, 4.04, 2.09], [9.11, 1.33, 4.28], [9.68, 0.84, 10.5], [6.79, 8.03, 6.39], [0.23, 3.84, 4.53], [7.43, 10.17, 10.7], [9.65, 4.08, 6.58], [9.23, 8.22, 5.78], [3.54, 2.8, 9.87], [6.48, 8.5, 8.87], [6.05, 3.24, 3.02], [5.55, 4.97, 0.98], [2.72, 1.34, 2.57], [3.07, 6.84, 1.71], [5.65, 10.7, 7.3], [1.42, 4.53, 9.12], [3.76, 0.15, 4.69], [7.08, 2.07, 9.81], [0.48, 8.9, 7.66], [1.42, 10.49, 0.6], [3.49, 5.68, 10.23], [1.43, 1.15, 4.92], [7.17, 5.24, 7.18], [1.4, 2.52, 7.26], [6.34, 0.8, 4.01], [4.11, 8.71, 3.24], [3.47, 4.82, 7.57], [5.72, 7.67, 1.35], [6.22, 9.1, 4.33], [6.14, 6.1, 3.66], [1.02, 1.8, 9.92], [0.55, 7.75, 4.07], [9.25, 5.7, 4.61], [2.48, 7.12, 8.56], [10.22, 6.08, 10.69], [2.99, 5.98, 4.65], [3.41, 1.13, 7.48], [8.51, 8.0, 0.33], [8.72, 7.33, 8.48], [8.29, 8.28, 3.64], [9.82, 3.53, 9.68], [5.4, 6.36, 8.29], [7.37, 2.59, 6.0], [5.16, 4.96, 5.9], [10.85, 1.83, 1.94], [5.69, 3.56, 8.4], [10.1, 7.14, 2.18], [3.49, 9.51, 8.4], [3.11, 3.13, 5.07], [9.47, 1.6, 7.75], [7.81, 10.33, 5.86], [0.65, 5.98, 6.11], [8.64, 9.75, 8.26], [9.66, 10.19, 2.15], [8.06, 5.72, 1.48], [5.23, 2.28, 0.91]], "Si": [[4.13, 8.06, 1.77], [10.44, 4.97, 5.51], [2.39, 0.35, 3.84], [4.33, 0.02, 8.17], [2.66, 5.54, 8.84], [5.44, 4.9, 7.55], [7.73, 8.8, 5.12], [9.23, 6.64, 0.91], [5.06, 3.69, 1.78]], "Y": [[10.49, 2.09, 5.93], [3.53, 0.35, 0.67], [7.19, 4.51, 4.85], [4.46, 7.86, 9.67], [0.59, 8.9, 2.01], [4.81, 7.4, 4.93], [1.55, 3.2, 2.91], [7.49, 9.43, 1.86], [8.04, 3.31, 8.08]]}}, "density": {"method": "The volume that VASP's r²SCAN+rVV10 gave after the learned potential's quench.", "known_error": "It was 4% from the measured density (root mean square) in 45 oxide glasses and dense films.", "g_per_cm3": 3.37}, "thermal_conductivity": {"method": "Calculated by the harmonic theory of Allen and Feldman, in r²SCAN+rVV10 without spin, by our plane-wave PAW DFT code. That relaxed the cell's atoms again at its volume, to 0.003 eV/Å, and found its force constants by perturbation theory, at 500 eV and Γ. They were interpolated to 4×4×4 wavevectors, with the long-ranged forces of the Born charges. A mode's diffusivity sums its couplings to the others by the heat flux, and we gave that sum's delta function a Gaussian's standard deviation of 1.4 meV, which is four spacings of the lower half of the modes. The modes have Bose–Einstein statistics, and the structure is frozen at every temperature. Anharmonicity, the long free paths of sound waves, any electrons' heat and a film's interfaces are left out.", "known_error": "It usually reads low, and it failed its check on films. For about 55 bulk oxide glasses at room temperature, it gave a median 0.8 of the measured value, and 0.65 to 1.1 for eight in ten. About a quarter of those were measured as diffusivities, which we multiplied by our own heat capacities. For 19 oxide and nitride films the median was 0.8 too, but that range was 0.5 to 1.6, and it predicted the changes between one laboratory's films no better than assuming none. In–Zn and In–Ga–Zn oxides read 0.45 to 0.75, and no oxide of Hf or Zr could be checked. Other temperatures are nearly unchecked, and the cold values can be much lower still, as Si₃N₄'s was at 100 K.", "at_300_k_w_per_m_k": 0.966, "along_x_y_and_z_at_300_k_w_per_m_k": [1.07, 0.94, 0.889], "by_temperature_w_per_m_k": {"100 K": 0.461, "150 K": 0.654, "200 K": 0.792, "250 K": 0.892, "300 K": 0.966, "400 K": 1.06, "500 K": 1.12, "600 K": 1.15}}, "dielectric_response": {"method": "Perturbation theory in r²SCAN+rVV10 by our DFT code, on a shifted 2×2×2 mesh, with the ions' part from the harmonic modes at Γ. One soft mode can dominate that part in a cell.", "known_error": "These weren't themselves checked against measurements. In 356 oxide cells both constants were a median 2% above those of a method in VASP, whose static constant erred by about 25% against measured oxides. That one was 1.6 to 1.8 times too high for five of nine films with much La or Zr, and only 0.4 to 0.6 of the four highest measured constants, those of Nb₂O₅, SrTa₂O₆, LaLuO₃ and a bismuth borate.", "electronic_dielectric_constant": 2.84, "static_dielectric_constant": 8.67, "mean_born_charges_e": {"Al": 2.69, "O": -1.86, "Si": 3.14, "Y": 3.61}}, "run_times": ["r²SCAN+rVV10 relaxation, perturbation theory with a field and Allen–Feldman sums in our DFT code (102 atoms): 382 s on 16 vCPUs (AMD EPYC)."]}